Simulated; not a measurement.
{"formula": "K2SrP4O12", "space_group": "I-4", "property": "Pockels effect", "method": {"name": "r²SCAN perturbation theory for χ⁽²⁾, the Raman tensors, the Born charges and the vibrations at Γ, in a clamped cell at 0 K and at low optical frequency", "program": "The DFT code, with our own scripts for combining those by Veithen, Gonze and Ghosez's formula", "known_error": "In our tests on ten bulk crystals with gaps over 1.5 eV in r²SCAN, a main entry was typically 16% from the measured one and 0.6 to 1.3 times it, but three or four times off against films of AlN and GaN, and other entries were rougher."}, "notes": ["r is in Voigt's notation, with x, y and z along a, b and c. Symmetry gives the entries that aren't listed, and all change sign in the inverted crystal.", "Each largest value is over all polarisations of the light and directions of the field. The field's sense, which isn't given, is the one that makes r positive, and its parts' signs follow that.", "A field E changes the refractive index n by −n³rE/2.", "The remaining notes are on the crystal's structure and ground state.", "The gap in r²SCAN is typically 20 to 30% too narrow, by our tests."], "structure": {"cell": {"a": 7.441, "c": 10.166}, "sites": [["K", "4e", 0, 0, 0.1738], ["Sr", "2c", 0, 0.5, 0.25], ["P", "8g", 0.1585, 0.2193, 0.5338], ["O", "8g", 0.0535, 0.8045, 0.565], ["O", "8g", 0.1135, 0.6926, 0.0416], ["O", "8g", 0.1888, 0.752, 0.337]], "relaxed_in": "r²SCAN", "starting_structure": "a measured one from the Crystallography Open Database"}, "values": {"largest_r_pm_per_V": 0.94, "largest_n3r_pm_per_V": 3.35, "largest_n3r_over_the_permittivity_along_the_field_pm_per_V": 0.56, "of_the_largest_r": {"light_polarised": "at θ = 49° from z and φ = 40° from x", "field": "at θ = 68° from z and φ = 65° from x", "electrons_part_pm_per_V": 0.07, "ions_part_pm_per_V": 0.87, "clamped_permittivity_along_the_field": 6.0, "vibrations_that_give_most": [{"frequency_cm-1": 67, "part_pm_per_V": 0.55, "kinetic_energy": "86% on K"}]}, "r_pm_per_V": {"r41": 0.85, "r63": 0.61, "r51": -0.22, "r13": 0.11}, "electrons_parts_pm_per_V": {"r41": 0.03, "r63": 0.03, "r51": -0.17, "r13": -0.16}, "ions_parts_pm_per_V": {"r41": 0.81, "r63": 0.58, "r51": -0.06, "r13": 0.27}, "refractive_indices_for_light_polarised": {"across c": 1.538, "along c": 1.518}}, "ground_state": {"method": "r²SCAN", "program": "dft", "energy_above_hull_meV_per_atom": 0, "magnetic_order": "none"}, "notes_on_the_results": {"notes": ["The electrons' response keeps r²SCAN's own gap, which is about 6.6 eV on its k-mesh, though a mesh can miss the band edges. The cell is clamped, as above its acoustic resonances, so the part that a piezoelectric strain adds is left out.", "The product n³r is largest for about the same light and field as r.", "The ratio of n³r to the clamped permittivity along the field is largest for about the same light and field as r."]}, "run_times": {"this_property": ["r²SCAN DFPT Raman tensors and χ⁽²⁾ with their ground state (19 atoms, 3×3×3 k-mesh, further k-points of its own for the field's response): 38 s on 16 vCPUs (AMD EPYC).", "r²SCAN DFPT Γ-point phonons, permittivity and Born charges with their ground state (19 atoms, 45 k-points, further k-points of its own for the field's response): 44 s on 16 vCPUs (AMD EPYC).", "Together these used 22 vCPU-minutes."]}}